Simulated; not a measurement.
{"formula": "TaFeIrZn", "space_group": "F-43m", "property": "altermagnetism and spin splitting", "method": {"name": "r²SCAN", "program": "dft", "known_error": "Its classing of a given order agreed with a second analysis for all 137 antiferromagnets in our tests, so it is as sure as the calculated order and structure."}, "notes": ["The values leave out spin–orbit coupling.", "The remaining notes are on the crystal's structure and ground state.", "r²SCAN puts the magnetic metals Cr, Fe and Co too low in energy beside many of their compounds, so one that has been made can seem unstable, most of all where that element is among its competing phases.", "r²SCAN can give a metal moments that are too large, or that the real one lacks, and can choose the wrong order."], "caution": "The crystal's structure or ground state is in some doubt; see the notes after the results.", "structure": {"cell": {"a": 6.109}, "sites": [["Ta", "4a", 0, 0, 0], ["Fe", "4c", 0.25, 0.25, 0.25], ["Ir", "4d", 0.75, 0.75, 0.75], ["Zn", "4b", 0.5, 0.5, 0.5]], "relaxed_in": "r²SCAN", "starting_structure": "a calculated one from the Open Quantum Materials Database"}, "values": {"is_altermagnet": false, "largest_spin_moment_within_a_sphere_μB": 2.37}, "ground_state": {"method": "r²SCAN", "program": "dft", "energy_above_hull_meV_per_atom": 61, "magnetic_order": "antiferromagnetic"}, "notes_on_the_results": {"notes": ["In the calculated order, spins are opposed in 2/3 of the Fe–Fe pairs at 4.32 Å and in none at 6.11 Å. The real crystal's pattern can be another.", "It isn't an altermagnet, since a translation takes one spin's atoms to the other's, which makes the two spins' bands the same at every k-point. None of the orders that were searched is one.", "The remaining notes are on the crystal's structure and ground state.", "In its magnetic order, a distortion strains the crystal by up to 1.4%, which is averaged out in the structure that is given."]}}